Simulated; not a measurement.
{"formula": "K2Mn2O3", "space_group": "P2_1/c", "property": "relaxed structure and formation energy", "method": {"name": "r²SCAN+U (U = 1.7 eV on Mn)", "program": "dft", "known_error": "On oxides and halides with a U in our tests, it missed measured formation enthalpies by 0.03 eV per atom and volumes by 1% on average. Its competing phases and elements may have used one too. Put on one zero, their energies agreed within 0.13 meV per atom in nine of ten, but about one magnetic run in fifty ended in another state."}, "notes": ["A learned potential took the relaxation's first steps, and DFT finished it. No distortion of lower symmetry was looked for, except any that an order of spins or orbitals brings, so the crystal may be unstable against one.", "The hull is built from a list of measured and predicted phases of these elements, in the same method. Most of those were relaxed by a learned potential and then loosely by DFT, which in a few left the potential's cell as it was.", "The energies of the metals with a U, and of O₂, F₂ and Cl₂, each have a shift that is fitted to measured formation enthalpies.", "A label such as O1 counts that element's sites, in the structure's order.", "The formation energy is relative to bcc K, Mn's fitted energy and O₂'s fitted energy.", "A non-collinear magnetic order, of which none was calculated, may be lower.", "In our tests on oxides of divalent Mn or Ni, the gap in r²SCAN with a U was mostly too narrow, by up to 1.8 eV.", "r²SCAN+U can choose the wrong magnetic order, or give one to a crystal that really has none."], "structure": {"cell": {"a": 5.944, "b": 6.486, "c": 6.3, "beta": 113.27}, "sites": [["K", "4e", 0.1871, 0.138, 0.4311], ["Mn", "4e", 0.3324, 0.615, 0.5664], ["O", "2a", 0, 0, 0], ["O", "4e", 0.4181, 0.6309, 0.2786]], "relaxed_in": "r²SCAN+U (U = 1.7 eV on Mn)", "before_relaxation": {"source": "a calculated one from the Materials Project", "space_group": "P2_1/c", "cell": {"a": 6.014, "b": 6.414, "c": 6.444, "beta": 114.97}, "sites": [["K", "4e", 0.1829, 0.1383, 0.4282], ["Mn", "4e", 0.3321, 0.6185, 0.5726], ["O", "2a", 0, 0, 0], ["O", "4e", 0.4131, 0.6292, 0.2872]]}}, "values": {"formation_energy_eV_per_atom": -1.762, "energy_above_hull_meV_per_atom": 0, "band_gap_eV": 1.74, "gap_is_direct": false, "least_direct_gap_eV": 1.87, "density_g_per_cm3": 3.51, "volume_Å3_per_atom": 15.94, "magnetic_order": "antiferromagnetic", "kind_of_order_is_decided_in_this_method": true, "net_moment_μB_per_formula_unit": 0.0, "dimensions_of_bonding": 3, "is_polar": false, "nearest_neighbours_Å": {"Mn–O": 2.0, "K–O": 2.65}, "neighbours": {"K": "6 O (4 at 2.65 to 2.78 and 2 at 3.12 to 3.31 Å), 4 Mn at 3.21 to 3.33 Å and 1 K at 3.23 Å [2 more O at 3.75 to 3.83 Å]", "Mn": "4 O at 2.00 to 2.13 Å [MnO₄ tetrahedron, angles 94 to 116°]", "O1": "2 Mn at 2.00 Å (180° apart) and 4 K (2 at 2.65 and 2 at 2.71 Å)", "O2": "3 Mn (1 at 2.06, 1 at 2.07 and 1 at 2.13 Å) and 4 K (2 at 2.71 to 2.78 and 2 at 3.12 to 3.31 Å)"}, "shortest_distances_of_other_pairs_Å": {"Mn–Mn": 2.87}, "lowest_mixture_of_other_formulas": [{"formula": "K2MnO2", "space_group": "Ibam", "share_of_atoms": 0.714, "formation_energy_eV_per_atom": -1.62, "structure_is_by_analogy": true}, {"formula": "MnO", "space_group": "Fm-3m", "share_of_atoms": 0.286, "formation_energy_eV_per_atom": -1.97, "structure_is_from": "the Materials Project"}], "energy_above_that_mixture_meV_per_atom": -42}, "notes_on_the_results": {"notes": ["Through its 4 O, Mn shares an edge with 1 Mn, and corners with 5 Mn (Mn–O–Mn 122 to 180°). That count leaves out K.", "Another structure of this formula, one built by analogy in space group P4_32_12, lies 13 meV per atom above the crystal.", "The relaxed crystal is itself among the listed phases, one from the Materials Project, and the Materials Project or the COD lists a sample in its space group.", "Occupations of the d shells' natural orbitals, out of 1 for each spin, with U = 1.7 eV on Mn: Mn, majority 1.00, 0.99, 0.98 × 3 and minority 0.09 × 2, 0.08, 0.05 × 2.", "The band gap is indirect, from the zone-boundary point k = (0.5, 0, 0) to Γ. The least direct gap lies at Γ. Here k is in the reciprocal axes of the conventional cell."]}, "run_times": {"relaxation_and_ground_state": ["r²SCAN+U single point, 3 runs (14 atoms, spin-polarised): from 16 s (40 k-points) to 96 s (192 k-points) on 4 vCPUs, summing to 2.6 min.", "r²SCAN+U single point, 20 runs (spin-polarised): from 8 s (14 atoms, 90 k-points, light settings) to 28 s (14 atoms, 180 k-points) on 16 vCPUs, summing to 4.9 min.", "r²SCAN+U relaxation, 2 runs (14 atoms, spin-polarised, 6 steps): 29 s (40 k-points) and 46 s (72 k-points) on 4 vCPUs (Intel Xeon 6975P-C).", "r²SCAN+U single point with band energies, 2 runs (14 atoms, 180 k-points, spin-polarised): 31 s (bands at 10 k-points) and 42 s (bands at 113 k-points) on 16 vCPUs (AMD EPYC).", "r²SCAN+U single point with band energies (14 atoms, 180 k-points, bands at 20 k-points, spin-polarised): 4 s on one H100 GPU.", "Together these used 1.9 vCPU-hours and 4 s of an H100."]}}